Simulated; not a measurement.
{"formula": "BaAl2Si2", "space_group": "I4/mmm", "property": "Seebeck coefficient against doping and temperature", "of": {"carriers": "electrons"}, "method": {"name": "Boltzmann equation at a constant relaxation time, on r²SCAN's bands with spin–orbit coupling", "program": "The DFT code and BoltzTraP2 26.3.1", "known_error": "In our tests on six undoped semimetals at 300 K, it had the wrong sign in four, and missed the measured coefficients by 9 to 177 μV/K. In later tests with the DFT code on ScAs and WSi₂, whose bands overlap by over 1 eV, it had the right signs, and missed their small coefficients by up to 7 μV/K. Our only test on a doped crystal whose bands overlap by over 0.1 eV in r²SCAN was Cu₃SbSe₄, which is really a semiconductor, and there it missed measured coefficients by up to 340 μV/K."}, "notes": ["Each mass is that of one parabolic band with as many electrons and the same conductivity or Seebeck coefficient. Those are of the electrons alone, and count the undoped crystal's own among them.", "The values without an axis are for grains of all orientations side by side.", "While one sign of carrier conducts, the coefficient depends on how the relaxation time changes with energy, and not on its length. The second set of values has scattering in proportion to the density of states, which in doped crystals missed measurements by more, nearly always falling short, and sometimes had the wrong sign. Among undoped semimetals it had the measured sign in CoSi, NbP, NbAs, TaAs and ScAs, but on r²SCAN's bands not in Fe₂VAl.", "Doping only moves the Fermi level in the static crystal's bands, which is crude at 10²¹ per cm³. Phonon drag and polarons are left out, and whether the crystal can be so doped or so heated isn't calculated.", "The remaining notes are on the crystal's structure and ground state.", "A real form can lie above another if it is made at high pressure or temperature. DFT can also misrank two forms, as r²SCAN puts rutile above anatase, and hcp Co above bcc."], "caution": "Some of these results are doubtful; see the notes after them.", "structure": {"cell": {"a": 4.15, "c": 13.359}, "sites": [["Ba", "2a", 0, 0, 0], ["Al", "4d", 0, 0.5, 0.25], ["Si", "4e", 0, 0, 0.3596]], "relaxed_in": "r²SCAN", "starting_structure": "a calculated one from the Materials Project"}, "values": {"net_doping_per_cm3": [1e+18, 1e+19, 1e+20, 1e+21], "seebeck_coefficient_microvolt_per_K": {"300 K": [2, 2, 1, 0], "600 K": [2, 2, 2, 0], "900 K": [3, 3, 3, -2]}, "seebeck_coefficient_with_scattering_by_density_of_states_microvolt_per_K": {"300 K": [-20, -20, -19, -8], "600 K": [-32, -32, -31, -21], "900 K": [-42, -42, -41, -34]}, "seebeck_coefficient_by_axis_microvolt_per_K": {"a": {"300 K": [-2, -2, -2, -3], "600 K": [-5, -5, -5, -6], "900 K": [-7, -7, -7, -10]}, "c": {"300 K": [11, 11, 10, 9], "600 K": [20, 20, 20, 17], "900 K": [27, 27, 27, 22]}}, "conductivity_over_relaxation_time_1e18_per_ohm_m_s": {"300 K": [170, 170, 170, 170], "600 K": [170, 170, 170, 170], "900 K": [170, 170, 170, 170]}, "conductivity_over_relaxation_time_by_axis_1e18_per_ohm_m_s": {"a": {"300 K": [180, 180, 180, 190], "600 K": [180, 180, 180, 190], "900 K": [190, 190, 190, 190]}, "c": {"300 K": [150, 150, 150, 120], "600 K": [150, 150, 150, 130], "900 K": [150, 150, 150, 130]}}, "undoped_seebeck_coefficient_microvolt_per_K": {"300 K": 2, "600 K": 2, "900 K": 3}, "undoped_seebeck_coefficient_with_scattering_by_density_of_states_microvolt_per_K": {"300 K": -20, "600 K": -32, "900 K": -42}, "undoped_seebeck_coefficient_by_axis_microvolt_per_K": {"a": {"300 K": -2, "600 K": -5, "900 K": -7}, "c": {"300 K": 11, "600 K": 20, "900 K": 27}}, "undoped_conductivity_over_relaxation_time_1e18_per_ohm_m_s": {"300 K": 170, "600 K": 170, "900 K": 170}, "undoped_conductivity_over_relaxation_time_by_axis_1e18_per_ohm_m_s": {"a": {"300 K": 180, "600 K": 180, "900 K": 190}, "c": {"300 K": 150, "600 K": 150, "900 K": 150}}, "undoped_carriers_of_each_sign_per_cm3": {"300 K": 1.1e+21, "600 K": 1.1e+21, "900 K": 1.1e+21}, "fermi_level_above_the_conduction_band_bottom_eV": {"300 K": [0.31, 0.31, 0.32, 0.45], "600 K": [0.32, 0.32, 0.33, 0.46], "900 K": [0.33, 0.33, 0.34, 0.47]}, "conductivity_mass_in_electron_masses": {"300 K": [0.34, 0.34, 0.34, 0.35], "600 K": [0.34, 0.34, 0.34, 0.35], "900 K": [0.35, 0.35, 0.35, 0.35]}, "seebeck_mass_in_electron_masses": {"300 K": [0.84, 0.84, 0.81, 0.58], "600 K": [0.79, 0.79, 0.77, 0.61], "900 K": [0.75, 0.75, 0.74, 0.62]}, "highest_power_factor_over_relaxation_time_1e10_W_per_m_K2_s": {"600 K": 0.00077, "900 K": 0.072}, "doping_at_that_power_factor_per_cm3": {"600 K": 1e+21, "900 K": 1e+21}, "seebeck_coefficient_at_that_power_factor_microvolt_per_K": {"600 K": 0, "900 K": -2}, "overlap_of_these_bands_eV": 0.74}, "ground_state": {"method": "r²SCAN", "program": "dft", "energy_above_hull_meV_per_atom": 12, "magnetic_order": "none"}, "notes_on_the_results": {"notes": ["The undoped crystal's own electrons and holes change the coefficient by 10 μV/K or more up to 10²¹ per cm³ at 300 K, up to 10²¹ at 600 K and up to 10²¹ at 900 K, and the second set's often at heavier doping and lower temperature too. Those values, of which some even have their sign reversed, hang on the overlap, and on giving electrons and holes the same relaxation time. r²SCAN can close a real gap. HSE06 gives these bands no gap.", "The bands have an overlap of 0.74 eV, against an overlap of 0.75 eV without spin–orbit coupling. A narrow gap or an overlap can change much with the method, and these results with it.", "Within 0.3 eV of their bottom, the conduction bands have minima at the zone-boundary point k = (0, 0, 1) (one valley, shared by 2 bands) and at a point near k = (0.04, 0.04, 0) (4 valleys, 0.21 eV higher). Here k is in the reciprocal axes of the conventional cell. Valleys with a barrier of under 15 meV between them count as one.", "BoltzTraP2 interpolated the bands from 736 k-points that symmetry leaves distinct, and misses further points in and around the overlap by about 3 meV.", "If the real crystal has a gap, even HSE06 may leave it too narrow or closed, since the structure was relaxed without one, which can move the bonds that set it.", "The undoped values hang on the overlap, and the coefficient above all on the assumption that electrons and holes have the same relaxation time. At 300, 600 and 900 K the two sets disagree even in its sign, so the bands alone don't settle it.", "The highest power factor is sought among the dopings of 10¹⁷ to 10²¹ per cm³ that give the coefficient the carriers' own sign, and leave the Fermi level within 0.5 eV of the overlap. At 600 and 900 K it is still rising at one of those limits. At 300 K there is no such doping. At 600 and 900 K its coefficient is under 100 μV/K in size, so the carriers' own conduction of heat would leave a poor thermoelectric.", "The remaining notes are on the crystal's structure and ground state.", "The crystal lies 12 meV per atom above another structure of this formula, a measured one (COD 4308097) in space group Pnma."]}, "run_times": {"this_property": ["r²SCAN+SOC single point with band energies, 4 runs (5 atoms, 512 k-points): from 8 s (bands at 48 k-points) to 15 s (bands at 207 k-points) on 16 vCPUs (AMD EPYC), summing to 45 s.", "BoltzTraP2, band interpolation and Boltzmann transport (5 atoms, 6 bands, 736 irreducible k-points): 28 s on 4 vCPUs (AMD EPYC).", "BoltzTraP2, band interpolation and search for valleys (5 atoms, 6 bands, 736 irreducible k-points): 25 s on 4 vCPUs (AMD EPYC).", "Together these used 16 vCPU-minutes."]}}